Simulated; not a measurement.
{"formula": "Ca2FeAlAsO3", "space_group": "P4/nmm", "property": "magnetic ground state among collinear orders", "method": {"name": "r²SCAN", "program": "dft", "known_error": "On oxides and halides that come out as metals without a U in our tests, it told rightly whether a magnet has a net moment or is an antiferromagnet in 25 of 44, and gave moments to 32 of 38 that have no magnetic order."}, "notes": ["The moments are spins alone, and a site's is that within a sphere whose radius is about 0.4 of its atom's shortest bond.", "In square sheets of Fe in tetrahedra, r²SCAN gives moments that are too large, and often a gap. Real crystals with such sheets are mostly metals, with smaller moments or, as in FeSe and LiFeAs, no magnetic order.", "r²SCAN can give a metal moments that are too large, or that the real one lacks, and can choose the wrong order."], "caution": "Some of these results are doubtful; see the notes after them.", "values": {"magnetic_order": "antiferromagnetic", "kind_of_order_is_decided_in_this_method": true, "net_moment_μB_per_formula_unit": 0.0, "site_moments_μB": {"Fe": [2.76, -2.76]}, "list_of_orders": [{"order": "the ground state's order (spins opposed in half of the Fe–Fe pairs at 2.60 Å, half at 3.67 Å and all at 15.79 Å)", "energy_meV_per_magnetic_atom": -102}, {"order": "spins opposed in half of the Fe–Fe pairs at 2.60 Å, half at 3.67 Å and none at 15.79 Å", "energy_meV_per_magnetic_atom": -102}, {"order": "spins opposed in half of the Fe–Fe pairs at 2.60 Å, all at 3.67 Å and all at 15.79 Å", "energy_meV_per_magnetic_atom": -69}, {"order": "spins opposed in 1/4 of the Fe–Fe pairs at 2.60 Å, half at 3.67 Å and all at 15.79 Å", "energy_meV_per_magnetic_atom": -69}, {"order": "parallel spins", "energy_meV_per_magnetic_atom": 0}, {"order": "spins opposed in all of the Fe–Fe pairs at 2.60 Å, none at 3.67 Å and all at 15.79 Å", "energy_meV_per_magnetic_atom": 111}]}, "structure": {"origin_choice": 2, "cell": {"a": 3.7, "c": 15.618}, "sites": [["Ca", "2c", 0.25, 0.25, 0.2051], ["Ca", "2c", 0.25, 0.25, 0.4202], ["Fe", "2a", 0.75, 0.25, 0], ["Al", "2c", 0.25, 0.25, 0.6794], ["As", "2c", 0.25, 0.25, 0.8987], ["O", "2c", 0.25, 0.25, 0.5646], ["O", "4f", 0.75, 0.25, 0.3001]], "relaxed_in": "r²SCAN", "starting_structure": "a calculated one from the Materials Cloud three-dimensional crystals database, as copied in the data set Massive Atomic Diversity"}, "ground_state": {"method": "r²SCAN", "program": "dft", "energy_above_hull_meV_per_atom": 0}, "notes_on_the_results": {"notes": ["By their coarse meshes of k-points, the list's energies can be several meV off.", "Spins are opposed in half of the Fe–Fe pairs at 2.62 Å and in half at 3.70 Å. The spins form (101) layers 1.8 Å apart, two up and two down.", "This is the lowest state found from 11 collinear starts. The list's distances and energies, per Fe, are from rougher runs with fewer k-points, on the structure relaxed from parallel spins. With the two compared states relaxed and with the full k-points, this state lies 158 meV per Fe below parallel spins. The list leaves out further states, from −68 up.", "In its magnetic order, a distortion strains the crystal by up to 1.0% and shifts atoms by up to 0.09 Å, which is averaged out in the structure that is given."]}}